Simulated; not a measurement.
{"formula": "Cs2LiNp3O12", "space_group": "R-3m", "property": "refractive index and optical absorption", "method": {"name": "r²SCAN by independent particles, moved to HSE06's gap, without excitons, local fields, phonons or spin–orbit coupling", "program": "dft", "known_error": "In our tests on 54 crystals with direct gaps over 1.2 eV, it missed the refractive index measured below the gap by 3% on average, while Abbe numbers were about a quarter too high, and absorption near the edge was often only half the measured."}, "notes": ["The onsets share the error of HSE06's gap. In our three tests on gaps that end in an empty f level, HSE06 without spin–orbit coupling lay 0 to 1.1 eV above the measured optical gap.", "The remaining notes are on the crystal's structure and ground state.", "Where empty 5f levels set the gap, that in r²SCAN can be far narrower than a hybrid functional's, and we haven't tested it against measurement.", "With spin–orbit coupling a gap in r²SCAN is usually too narrow, so it needn't be nearer the real one than the gap without."], "caution": "Some of these results are doubtful; see the notes after them.", "values": {"refractive_index_at_long_wavelengths": 2.09, "electronic_permittivity": 4.36, "refractive_index_at_589_nm": 2.2, "refractive_index_at_589_nm_by_polarisation": {"across c": 2.28, "along c": 2.05}, "birefringence_at_long_wavelengths": 0.133, "birefringence_at_589_nm": 0.229, "abbe_number": null, "onset_of_direct_absorption_at_1_per_μm_eV": 3.24, "onset_above_band_gap_eV": 0.5, "onset_of_direct_absorption_at_10_per_μm_eV": 3.31, "direct_absorption_at_589_nm_per_μm": 0, "efficiency_of_an_ideal_solar_cell_0.5_μm_thick_by_direct_absorption_percent": 3.3}, "structure": {"cell": {"a": 7.902, "c": 17.429}, "sites": [["Cs", "6c", 0, 0, 0.3764], ["Li", "3a", 0, 0, 0], ["Np", "9d", 0.5, 0, 0.5], ["O", "18h", 0.1291, 0.8709, 0.1922], ["O", "18h", 0.1279, 0.8721, 0.9327]], "relaxed_in": "r²SCAN", "starting_structure": "a calculated one from the Alexandria database"}, "ground_state": {"method": "r²SCAN", "program": "dft", "energy_above_hull_meV_per_atom": 18, "magnetic_order": "none"}, "notes_on_the_results": {"notes": ["Every transition is moved up by 1.59 eV, which makes the least direct gap 2.74 eV, as in HSE06. That is also its band gap.", "The transition across r²SCAN's least direct gap, at Γ, is forbidden or nearly so: its Kane energy 2|p|²/m is under 0.01 eV. No transition at that point up to 3.0 eV higher has a mean Kane energy of 1 eV.", "Direct absorption that is under 1 per μm, but can still matter in a thick piece, begins at the least direct gap of 2.74 eV.", "Some polarisation reaches 1 per μm at 3.23 eV, and at 3.61 eV all of them do, a spread of 0.38 eV. By axis, it is first reached at 3.23 eV across c and 3.61 eV along c.", "Up to 10 eV, the mean ε₂, smoothed by 0.1 eV, has peaks of 5.5 at 4.0 eV, 3.8 at 6.9 eV and 3.1 at 8.7 eV.", "The mean index rises by 0.1122 from 656 to 486 nm, for an Abbe number of 10.7, which doesn't count, since the crystal absorbs at or near those wavelengths.", "Sunlight (AM1.5G) offers 3.7 mA/cm² above the band gap of 2.74 eV, of which a film 500 nm thick on a mirror, with no reflection at its front, absorbs 1.5. With only the radiative loss of a perfect absorber with that gap, a film's efficiency would be 3.3%. That is as uncertain as the absorption near the edge.", "The shift exceeds the gap that it corrects, so the strength of the absorption near the edge is uncertain. With an empty 5f shell, the real absorption can begin far under HSE06's gap. UO₃'s begins about 1 eV under it (Wei et al., Chem. Sci. 16, 6744, 2025), and uranyl salts absorb from 2.5 eV (Skrodzki et al., Sci. Rep. 8, 11629, 2018), though our HSE06 gives UO₂F₂ a gap of 5.0 eV. If p, d or f levels of Np form a band edge, spin–orbit coupling mixes them, which can brighten a weak or forbidden transition, though not one that parity forbids, and can shrink the spread between polarisations. r²SCAN misplaces the f levels of Np, so the transitions from or to them are unreliable.", "Spin–orbit coupling, which is left out, narrows the least direct gap by 0.44 eV, and may move the onsets by as much. A solar cell's efficiency could be far from this one."]}, "run_times": {"this_property": ["HSE06 single point (18 atoms, 4×4×4 k-mesh): 46 s on 16 vCPUs (AMD EPYC).", "r²SCAN single point with independent-particle optics, 2 runs (18 atoms, 4×4×4 k-mesh): 19 s (1 k-point for the optics, 61 empty bands) and 5.2 min (99 empty bands, k·p interpolation between the k-points) on 4 vCPUs (AMD EPYC).", "Together these used 35 vCPU-minutes."]}}